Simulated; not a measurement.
{"film": "amorphous InGaZnO₄ (cooled at 270 K/ps)", "defect": "an oxygen vacancy", "method": "Plane-wave PAW DFT in VASP 6.6.1, with the potentials In_d, Ga_d_GW, Zn, O and H, at 450 eV, in a periodic amorphous cell of about 72 metal atoms, made self-consistent at the one k-point (¼, ¼, ¼). Each run begins with a rough one in PBEsol, which in a charged cell gives a BRMIX warning, as it starts from neutral atoms. Every run is a single point at a structure that r²SCAN relaxed in our DFT code, in a cell that a learned potential had quenched. A defect's structure is a minimum from a search about one site. It needn't be the lowest there, nor its charge the stable one. The cell has one defect for about 100 O, and a uniform background cancels any charge. Its O are matched to the perfect film's by the least movement, which also names any vacant site, and a distance from the defect is from the nearest of that site and its H. r²SCAN and LAK are meta-GGAs, and HSE06 is a screened hybrid. A quadrupole coupling, as NMR sees it, is C_Q = eQV_zz/h, where V_zz is the largest principal value in size of the electric field gradient at the nucleus, with the atoms at rest and no spin. η is that tensor's asymmetry, from 0 to 1, and near 1 the sign of C_Q means little. Q is 2.85783 for ²H, −25.58 for ¹⁷O, 772 for ¹¹⁵In, 107 for ⁷¹Ga and 122 for ⁶⁷Zn, in mb (Pyykkö, Mol. Phys. 116, 1328, 2018), the last good to 8%. The cores are frozen, so their polarisation is left out. The atoms described are any H, any hydroxyl's O, the nearest metal to any H on metal and, where electrons are trapped, the nearby metal or pair of metals whose spheres gain most s electrons in r²SCAN. Beside an H, those must also match the metals that hold the electrons in our DFT code. If that leaves no O or no metal, the most changed one is added, which is that within 4 Å whose 1s level the defect moves most, up or down. In, Ga and Zn count as bonded to O within 2.65, 2.35 and 2.5 Å, and to H within 2.45, 2.2 and 2.25, and H to O within 1.3.", "film's_making": "The film is modelled by 8 cubic, periodic and stoichiometric cells of 168 atoms, with no surface and no hydrogen of their own. A learned potential cooled each from a melt, at 270 K/ps from 1,900 to 700 K, at no pressure. r²SCAN relaxed the cells to zero pressure, though a cube keeps a shear stress of about 1 GPa, and aged them: it put a vacancy (neutral, and +2) or a proton at each O, or a hydride beside each metal atom, relaxed, undid that and relaxed again, and kept any form that was over 0.04 eV lower with no O–O or metal–metal bond. A wider search can still find lower ones. A sputtered or ALD film isn't made so, and its structure may differ.", "known_errors": "Against PySCF's r²SCAN with all electrons in 11 small molecules, the gradients at In, Ga and Zn were on average 10 to 12% too small with the usual potentials, and 2 to 4% with semicore ones, which free the next s and p shells. With either they were about 4% too small at O, and 3% too large at H. In four cells of amorphous InGaZnO₄, semicore potentials raised In's by 10%, Ga's by 9% and Zn's by 4%. No value here is corrected for that. In five defects' cells with the usual potentials, a cutoff of 600 eV or four k-points moved an element's in r²SCAN by under 1% on average. No larger cell was tried, and no second code has repeated a film.", "lab_check": "Against seven measured couplings of Zn, Ga and O in crystalline oxides and hydroxides, r²SCAN's median miss was 20%, which misses our bar of 15%, LAK's 20% and HSE06's 18%. r²SCAN's were 20 to 26% too small at three Ga, 43% at the one Zn, and up to 17% too large at three O. With semicore potentials, which we tried afterwards, its median miss was 18%. We found none at In or H, or in a film.", "series": "Quadrupole couplings: oxygen vacancies in amorphous InGaZnO₄ (cooled at 270 K/ps)", "cell": {"name": "cell 5, site 112", "atoms_with_no_defect": "In24 Ga24 Zn24 O96", "side_Å": 12.91, "film's_density_g/cm³": 5.75}, "charge": "0", "metals_about_the_vacant_site_in_the_perfect_film": "In2Ga", "atoms_within_4_Å_of_the_defect_or_described_below,_by_their_numbers_in_this_cell,_xyz_in_Å": "the vacant site: 0.00 0.00 0.00; In 4: -1.26 -0.98 -0.49; In 13: 0.15 0.69 1.67; O 109: -0.45 0.05 -2.15; Ga 39: 0.27 1.75 -1.65; O 84: -2.86 0.32 0.03; O 117: 2.05 -2.18 -0.55; O 78: 0.76 2.99 -0.30; O 156: -1.55 2.31 -1.39; O 163: -0.84 -3.03 0.12; O 147: -1.20 2.25 2.24; Ga 34: 2.56 -2.07 1.18; O 115: 1.01 -0.18 3.39; O 79: 1.76 1.55 -2.66; O 81: 1.93 2.16 2.23; O 74: 3.39 -0.46 1.30; In 19: -1.39 3.45 0.45; Zn 49: 0.72 -3.53 -1.18; O 89: -2.81 -2.07 -1.50; O 97: 1.33 -2.77 2.38; Ga 28: -1.60 0.36 -3.54; Ga 38: 2.38 3.06 0.67", "about_this_form": ["The perfect film here is a lower form of the cell, to which the search for this defect led.", "The film doesn't go back once this defect is undone, so its changes include a lasting rearrangement."], "nuclei": [{"nucleus": "¹⁷O of atom 163", "is": "the most changed O within 4 Å", "neighbours_(and_how_many_O_each_metal_has)": "Zn at 1.93 Å (4 O), Zn at 2.09 Å (4 O), In at 2.18 Å (4 O), In at 2.23 Å (6 O)", "from_the_defect_Å": 3.15, "in_the_perfect_film": "Zn at 1.92 Å (4 O), In at 2.08 Å (6 O), In at 2.09 Å (5 O)", "moved_from_there_Å": 0.56, "in_the_perfect_film_in_r²SCAN": {"C_Q_MHz": 5.27, "η": 0.31}, "C_Q_MHz": {"r²SCAN": 2.35, "LAK": 2.21, "HSE06": 2.44}, "η": {"r²SCAN": 0.52, "LAK": 0.5, "HSE06": 0.52}}, {"nucleus": "¹¹⁵In of atom 13", "is": "a metal with a share of the trapped electrons", "neighbours": "O at 2.11, 2.14 and 2.37 Å; nearest metal In at 3.08 Å", "from_the_defect_Å": 1.81, "in_the_perfect_film": "O at 2.05, 2.06, 2.06, 2.25 and 2.49 Å; nearest metal Ga at 3.15 Å", "moved_from_there_Å": 0.35, "s_electrons_gained_in_r²SCAN": 0.18, "in_the_perfect_film_in_r²SCAN": {"C_Q_MHz": 320, "η": 0.12}, "C_Q_MHz": {"r²SCAN": 384, "LAK": 385, "HSE06": 401}, "η": {"r²SCAN": 0.54, "LAK": 0.59, "HSE06": 0.57}}, {"nucleus": "¹¹⁵In of atom 4", "is": "a metal with a share of the trapped electrons", "neighbours": "O at 2.12, 2.13, 2.14 and 2.18 Å; nearest metal In at 3.08 Å", "from_the_defect_Å": 1.67, "in_the_perfect_film": "O at 2.08, 2.13, 2.17, 2.18, 2.24 and 2.48 Å; nearest metal Ga at 3.11 Å", "moved_from_there_Å": 0.77, "s_electrons_gained_in_r²SCAN": 0.07, "in_the_perfect_film_in_r²SCAN": {"C_Q_MHz": 184, "η": 0.52}, "C_Q_MHz": {"r²SCAN": 133, "LAK": 135, "HSE06": 138}, "η": {"r²SCAN": 0.39, "LAK": 0.33, "HSE06": 0.44}}], "other_atoms_within_4_Å": {"columns": "the atom (and its neighbours), its distance from the defect in Å, C_Q in MHz in the perfect film in r²SCAN, the same here in r²SCAN, LAK and HSE06, and η here in r²SCAN", "rows": ["O 109 (InGa2) 2.20 -2.50 5.41 5.15 5.54 0.46", "Ga 39 (4 O, was 5 O) 2.42 -13.7 46.4 46.6 47.7 0.28", "O 84 (In2Zn) 2.88 5.95 -5.65 -5.32 -5.92 0.68", "O 117 (InGaZn) 3.04 4.96 4.44 4.15 4.66 0.46", "O 78 (InGa2, was In2Ga2) 3.10 -2.84 2.97 2.78 3.14 0.70", "O 156 (In2Ga, was In3Ga) 3.11 2.83 4.05 3.91 4.14 0.37", "O 147 (In3Zn) 3.39 -2.07 1.24 1.07 1.39 0.65", "Ga 34 (4 O) 3.50 23.8 23.4 23.4 24.3 0.15", "O 115 (In2GaZn) 3.54 3.63 2.55 2.37 2.69 0.36", "O 79 (GaZn2) 3.54 5.26 5.50 5.13 5.67 0.71", "O 81 (In2GaZn) 3.66 2.08 2.16 1.99 2.31 0.46", "O 74 (In2Ga) 3.66 5.04 5.15 4.78 5.41 0.50", "In 19 (6 O) 3.75 -146 204 202 213 0.78", "Zn 49 (4 O) 3.79 14.0 20.7 21.1 20.9 0.39", "O 89 (In2Ga) 3.80 4.20 5.07 4.71 5.31 0.94", "O 97 (InGa2Zn) 3.88 -2.18 -2.85 -2.70 -2.96 0.19", "Ga 28 (4 O) 3.90 -17.4 -13.7 -13.9 -14.6 0.43", "Ga 38 (4 O) 3.94 13.9 -9.5 -9.7 -10.1 0.98"]}, "run_times": ["r²SCAN ground state, with core levels and field gradients, in VASP, 2 runs (167 to 168 atoms): 686 to 734 s each on 16 vCPUs (AMD EPYC, Intel Xeon).", "LAK ground state, with core levels and field gradients, in VASP (167 atoms): 752 s on 16 vCPUs (AMD EPYC).", "HSE06 ground state, with core levels and field gradients, in VASP (167 atoms): 3,138 s on 16 vCPUs (Intel Xeon)."]}